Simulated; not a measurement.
{"formula": "SrPd2As2", "space_group": "I4/mmm", "property": "plasma frequency and Fermi velocity", "method": {"name": "r²SCAN", "program": "The DFT code and BoltzTraP2 26.3.1", "known_error": "In our tests on 28 metals, its plasma frequencies missed the measured ones by 13% in the median and were mostly too high, most of all in the magnets Fe and FeSn, at 1.7 and 2.6 times the measured."}, "notes": ["BoltzTraP2 interpolated the bands from 180 irreducible k-points. The sums over the Fermi surface are at 300 K, without spin–orbit coupling. The plasma frequency is Drude's, unscreened. All electrons are taken to have one mean free path λ, which isn't calculated. Correlations that make electrons heavier are left out."], "structure": {"cell": {"a": 4.395, "c": 10.291}, "sites": [["Sr", "2a", 0, 0, 0], ["Pd", "4d", 0, 0.5, 0.25], ["As", "4e", 0, 0, 0.3766]], "relaxed_in": "r²SCAN", "starting_structure": "a calculated one from the Materials Project"}, "values": {"plasma_frequency_eV": 4.85, "rms_fermi_velocity_1e5_m_per_s": 6.98, "resistivity_times_mean_free_path_1e-16_ohm_m2": 14.8, "lowest_plasma_frequency_eV": 4.38, "highest_plasma_frequency_eV": 5.67, "resistivity_times_mean_free_path_along_best_axis_1e-16_ohm_m2": 11.4, "resistivity_times_mean_free_path_along_worst_axis_1e-16_ohm_m2": 17.5}, "ground_state": {"method": "r²SCAN", "program": "dft", "energy_above_hull_meV_per_atom": 1, "magnetic_order": "none"}, "notes_on_the_results": {"notes": ["The plasma frequency is 4.38 eV in the ab plane and 5.67 along c, with a root mean square of 4.85.", "The resistivity times λ is 17.5 × 10⁻¹⁶ Ω m² in the ab plane and 11.4 along c, with a harmonic mean of 14.8."]}, "run_times": {"this_property": ["r²SCAN single point with band energies, 3 runs (5 atoms, 512 k-points): from 10 s (bands at 89 k-points) to 25 s (bands at 320 k-points) on 4 vCPUs (AMD EPYC), summing to 48 s.", "BoltzTraP2, band interpolation and Boltzmann transport, 2 runs (5 atoms, 3 bands): 6 s (89 irreducible k-points) and 6 s (180 irreducible k-points) on 4 vCPUs (AMD EPYC).", "Together these used 4.0 vCPU-minutes."]}}